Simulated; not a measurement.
{"formula": "Ta5Ge3", "space_group": "I4/mcm", "property": "pair of antisites", "of": {"defect": "Ge and Ta on each other's sites", "charge": 0}, "method": {"name": "r²SCAN supercell, relaxed in a fixed cell", "program": "dft", "known_error": "It wasn't checked against measurement; in our tests larger cells changed it by up to 0.52 eV, and may change it by more where the two atoms aren't neighbours or leave their sites."}, "notes": ["Two nearby atoms of unlike elements, from among Ge and Ta, were exchanged in a supercell of 48 atoms that repeats every 10.1 Å, and all atoms were relaxed in the fixed cell.", "An element's sites are numbered in the order in which the structure lists them.", "The values leave out spin–orbit coupling."], "structure": {"cell": {"a": 10.106, "c": 5.16}, "sites": [["Ta", "4b", 0, 0.5, 0.25], ["Ta", "16k", 0.0745, 0.2231, 0], ["Ge", "4a", 0, 0, 0.25], ["Ge", "8h", 0.1667, 0.6667, 0]], "relaxed_in": "r²SCAN", "starting_structure": "a calculated one from the Materials Project"}, "values": {"energy_to_exchange_two_nearby_atoms_eV": 3.03}, "ground_state": {"method": "r²SCAN", "program": "dft", "energy_above_hull_meV_per_atom": 21, "magnetic_order": "none"}, "notes_on_the_results": {"notes": ["The cheapest pair is Ge2–Ta2 (2.68 Å), whose exchange takes 3.03 eV.", "The mean distance to the atoms that were nearest to each site goes from 2.80 to 2.83 Å with Ta on Ge2's site (9 Ta and 1 Ge, which end at 2.55 to 2.95 Å) and from 2.84 to 2.90 Å with Ge on Ta2's site (4 Ta and 5 Ge, which end at 2.55 to 3.16 Å). The distances that shorten by 0.4 Å or more, to under 3.6 Å, are 2 Ge–Ta from 3.17 to 2.74 Å.", "A learned potential (PET-OMat) gave DFT its first guesses, and found no other low minimum by pushing the atoms around this pair, leaving aside any in which it goes back. DFT also relaxed that pair again after a random shake of the nearby atoms, which breaks any symmetry. That gave no clearly cheaper swap. Other minima may still be lower. Also relaxed: Ge2–Ta1 (2.71 Å), 0.32 eV higher; another Ge2–Ta2 (2.68 Å), 0.34 eV higher; Ge1–Ta2 (2.70 Å), 0.48 eV higher; Ge1–Ta1 (5.67 Å), 0.76 eV higher; Ge2–Ta2 (2.96 Å), 0.83 eV higher; Ge1–Ta1 (5.05 Å), 0.93 eV higher. Part of that comparison is only on the relaxation's coarser k-points.", "The remaining notes are on the crystal's structure and ground state.", "The crystal lies 21 meV per atom above another structure of this formula, one from our own calculations in space group I4/mcm too but with its atoms arranged differently."]}, "run_times": {"this_property": ["The learned potential PET-OMat, relaxations of a supercell with an antisite pair, 2 runs (48 atoms): 19 s (1 defect position) and 27 s (6 defect positions) on 16 vCPUs (AMD EPYC).", "r²SCAN relaxation in a fixed cell, 8 runs (48 atoms, 3×3×3 k-mesh): from 2.4 min (5 steps) to 7.6 min (6 steps) on 16 vCPUs, summing to 43 min.", "r²SCAN relaxation in a fixed cell, 2 runs (48 atoms, 3×3×3 k-mesh, 5 steps): 18 to 29 min each on 4 vCPUs (Intel Xeon).", "r²SCAN single point, 18 runs: from 71 s (16 atoms, 600 k-points) to 11 min (48 atoms, 200 k-points) on 16 vCPUs, summing to 75 min.", "r²SCAN single point, 3 runs: from 6 s (16 atoms, 81 k-points) to 39 min (48 atoms, 3×3×3 k-mesh, spin-polarised) on 4 vCPUs, summing to 73 min.", "Together these used 40 vCPU-hours.", "Its runs, timed or not, include those on the perfect crystal."]}}